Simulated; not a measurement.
{"material": "amorphous SiO₂/largely crystalline HfO₂ with an oxide layer of Gd", "family": "dipole layers between amorphous silica and largely crystalline hafnia", "design": {"dopant": "Gd", "codopant": null, "share": 50}, "added_cations_1e14_per_cm2": {"Gd": 7.26}, "method": "Learned potentials made this structure. NEP89 quenched the two films, and PET-MAD relaxed them, and then, with every mass set to 25 u, melted the middle of the stack at 5000 K, held it at 3200 K for 4.5 ps, cooled it to 1400 K in 9 ps and then to 100 K, and relaxed it. r²SCAN in VASP at 420 eV (PAW, Γ point, dipole correction) then relaxed it for up to 12 steps, towards 0.12 eV/Å. Atoms tagged 0 stayed where the potentials put them, and those tagged 2 moved as one body. A threshold shift is the vacuum step of a blank, which is the same stack with a layer of HfO₂, less this stack's. The learned potential is poor for open 4f shells, so it melted Y in place of Gd, and only the DFT relaxation tells the two apart. There Gd is trivalent, with its 4f electrons held in the core, so their levels are left out of the gap. Our DFT code has no PAW file of Eu, Gd or Yb with 4f in the core, so VASP calculated these cells. The undoped ones are our DFT code's.", "check_against_measurements": "This method missed its check: for six elements, differences between mean shifts were 0.32 V off, where 0.25 was allowed and predicting no change gives 0.44. That supports a large change's direction, and not its size. The other quantities are unchecked. Measured with Gd alone, in other stacks: about −0.35 V from a cap of unknown dose, though +0.11 V without the gate's silicon overlayer (Caraveo-Frescas et al., Applied Physics Letters, 2012).", "limits": "There is no silicon channel, gate metal or fixed charge, and the layer was put at the interface by hand. The potentials have no explicit long-range electrostatics. PET-MAD's energies favour large dipoles more than r²SCAN's do, so it probably exaggerates differences between layers. The slab's free faces can set its gap. The melt's height is fixed by an assumed volume for each oxide, which the added thickness mostly repeats.", "note": "This is one small glass. Its step scatters from glass to glass by 0.6 to 1.2 V, depending on the layer, so only the mean of many is a prediction. A state's shares are of its weight inside VASP's PAW spheres, and another division would give other shares.", "zero_of_the_shifts": "The blank only adds HfO₂ to HfO₂, which should shift nothing, yet its vacuum step lies 0.26 ± 0.05 V from that of the stack with no layer, for an unknown cause. So the zero of these shifts is unsure by about that much, and those from the blank were mostly more negative than the measured ones.", "threshold_shift_of_all_cells_V": {"mean": -0.396, "standard_error": 0.07, "cells": 127, "mean_from_the_stack_with_no_layer": -0.132}, "r2SCAN": {"vacuum_step_hafnia_less_silica_eV": -2.688, "slab_gap_eV": 3.798, "highest_filled_state_shares": {"Si": 0.0, "O": 0.95, "Hf": 0.0, "Gd": 0.05}, "lowest_empty_state_shares": {"Si": 0.0, "O": 0.14, "Hf": 0.85, "Gd": 0.0}, "threshold_shift_V": 0.383, "largest_force_left_eV_per_angstrom": 0.073, "dopants": {"Gd": {"effective_coordination_number": 4.98, "oxygen_bond_angstrom": 2.268, "share_of_its_oxygens_on_Si": 0.59, "share_of_its_oxygens_on_Hf": 0.41}}, "Si_O_Si_bridges": 41, "oxygens_on_one_Si": 14, "O_O_bonds": 0}, "structure_from_the_learned_potentials": {"cell_angstrom": [10.5, 10.5, 29.0], "elements": "Si O Si Si Si O O Si O O Si O O O O O Si O Si O O O O Si O Si Si O O O O Si O O O Si Si Si O O O Si Si Si Si O Si O O O O O O Si O O Si O O O O O O O O O Si O O Si O O Hf Hf O O O O Hf O Hf O O O O O O O Hf O O O O Hf Hf O O O Hf Hf O O Hf Hf O O O Hf O O O O O O O Hf Hf O Hf O O O O O O O O Hf O Hf O Hf Hf O O Hf O Hf O Hf O Hf Hf O Gd Gd O O Gd Gd O O O O O Gd Gd O O Gd O O Gd O", "tags": "00010100000110000111010101100011010000111011011010101100001101001110101121222121112211121121222212212221221122112221221111221112121121122122111111111111111111111111", "positions_angstrom": [[4.517, 4.554, 6.041], [3.075, 4.313, 6.734], [4.161, 9.939, 6.058], [8.241, 7.335, 11.927], [8.043, 7.101, 6.123], [4.322, 0.588, 10.055], [4.951, 3.144, 5.384], [3.866, 0.668, 8.539], [1.1, 3.578, 8.401], [8.564, 9.489, 8.489], [5.426, 1.963, 6.401], [7.844, 0.672, 10.66], [9.382, 1.135, 15.157], [9.339, 2.092, 8.129], [1.422, 2.11, 6.293], [8.844, 5.83, 5.527], [1.598, 0.598, 6.874], [8.55, 7.917, 13.406], [3.703, 0.132, 11.464], [8.371, 8.555, 10.872], [9.036, 8.365, 6.185], [2.457, 6.71, 12.45], [6.899, 2.22, 6.967], [1.746, 5.475, 13.187], [2.257, 0.732, 8.352], [6.004, 5.511, 10.934], [8.708, 9.934, 10.091], [7.51, 6.721, 7.621], [4.508, 1.939, 7.755], [8.569, 0.456, 6.232], [2.157, 0.651, 11.556], [0.746, 10.326, 11.712], [5.689, 4.797, 7.148], [3.05, 8.58, 14.232], [2.621, 10.382, 5.838], [6.006, 6.187, 7.92], [9.541, 4.578, 6.242], [8.461, 1.982, 6.748], [6.762, 6.67, 11.803], [5.655, 6.137, 9.476], [10.324, 10.257, 10.407], [9.264, 9.726, 7.022], [4.592, 4.844, 13.39], [2.605, 8.281, 12.709], [1.624, 3.633, 6.848], [10.395, 0.498, 12.938], [0.225, 1.382, 14.264], [5.227, 0.574, 5.586], [6.734, 4.101, 10.727], [0.638, 4.596, 5.983], [2.958, 4.398, 13.577], [5.017, 7.252, 7.199], [1.619, 1.19, 15.062], [5.49, 0.391, 13.878], [9.304, 4.631, 7.876], [4.519, 5.859, 5.05], [5.155, 7.275, 5.572], [0.322, 10.137, 7.067], [9.208, 6.099, 11.464], [4.552, 0.741, 15.133], [6.736, 7.377, 5.189], [0.699, 4.768, 12.206], [4.384, 8.617, 5.151], [4.37, 9.854, 7.697], [1.169, 5.809, 14.687], [9.737, 3.651, 10.339], [9.662, 4.57, 11.706], [8.979, 3.137, 5.726], [6.028, 9.372, 13.836], [10.008, 3.449, 8.761], [6.904, 1.253, 13.982], [8.666, 3.763, 12.745], [3.69, 2.874, 22.43], [1.898, 6.429, 19.786], [8.933, 1.463, 21.945], [3.692, 1.502, 23.904], [1.943, 3.992, 22.128], [1.645, 7.617, 18.188], [0.191, 2.878, 22.426], [7.183, 2.311, 20.165], [5.323, 1.33, 19.827], [4.779, 0.851, 12.463], [5.439, 1.464, 21.944], [3.688, 6.762, 23.875], [3.618, 5.328, 19.921], [8.713, 10.164, 18.645], [5.83, 10.135, 18.823], [1.945, 9.249, 22.116], [5.476, 6.3, 19.816], [7.263, 3.574, 16.461], [7.191, 4.323, 23.949], [0.161, 7.876, 20.267], [3.687, 4.32, 23.95], [0.194, 8.132, 22.396], [5.439, 5.47, 23.514], [8.939, 3.989, 22.134], [3.937, 8.896, 16.741], [3.696, 9.558, 23.934], [8.943, 0.208, 23.522], [0.176, 9.101, 18.543], [5.438, 3.99, 22.138], [0.193, 4.322, 23.943], [7.193, 8.129, 22.4], [3.657, 3.879, 18.432], [0.19, 6.762, 23.868], [5.436, 6.717, 21.922], [3.684, 2.643, 20.209], [8.929, 6.407, 19.845], [5.448, 9.247, 22.119], [1.943, 6.722, 21.918], [3.73, 3.738, 16.417], [7.209, 5.216, 20.116], [7.188, 1.504, 23.906], [0.195, 9.56, 23.934], [0.192, 1.503, 23.895], [9.096, 1.258, 19.846], [3.695, 8.13, 22.398], [7.188, 6.762, 23.877], [7.258, 3.8, 18.477], [3.681, 0.128, 20.063], [8.896, 5.04, 18.299], [0.216, 2.588, 20.278], [8.935, 6.718, 21.919], [7.197, 9.559, 23.94], [0.209, 5.288, 20.031], [5.49, 4.883, 18.318], [0.286, 0.09, 19.989], [1.942, 5.47, 23.507], [1.826, 5.101, 18.018], [7.188, 2.876, 22.431], [3.642, 7.826, 20.224], [7.287, 8.755, 18.228], [8.94, 5.47, 23.509], [0.262, 8.841, 16.385], [7.291, 7.823, 20.192], [5.446, 0.208, 23.523], [1.946, 1.466, 21.943], [0.141, 3.846, 18.526], [8.943, 9.247, 22.117], [1.946, 0.208, 23.52], [5.318, 2.385, 18.144], [1.967, 1.209, 19.751], [3.966, 9.104, 18.692], [9.134, 7.609, 18.156], [5.167, 7.94, 15.244], [8.846, 3.339, 15.0], [4.663, 5.244, 11.82], [9.034, 2.496, 18.326], [7.058, 2.363, 11.829], [2.217, 9.811, 15.891], [5.507, 3.537, 13.681], [5.512, 7.607, 18.299], [1.869, 2.555, 18.222], [3.673, 9.032, 11.714], [2.043, 10.201, 18.201], [5.431, 2.67, 15.737], [0.383, 6.586, 16.584], [7.17, 8.743, 16.247], [4.903, 6.019, 14.44], [8.209, 9.679, 14.55], [10.41, 4.159, 16.442], [0.3, 2.959, 14.015], [1.817, 3.561, 15.507], [1.14, 8.881, 12.327]]}, "structure_after_r2SCAN": {"cell_angstrom": [10.5, 10.5, 29.0], "elements": "Si O Si Si Si O O Si O O Si O O O O O Si O Si O O O O Si O Si Si O O O O Si O O O Si Si Si O O O Si Si Si Si O Si O O O O O O Si O O Si O O O O O O O O O Si O O Si O O Hf Hf O O O O Hf O Hf O O O O O O O Hf O O O O Hf Hf O O O Hf Hf O O Hf Hf O O O Hf O O O O O O O Hf Hf O Hf O O O O O O O O Hf O Hf O Hf Hf O O Hf O Hf O Hf O Hf Hf O Gd Gd O O Gd Gd O O O O O Gd Gd O O Gd O O Gd O", "tags": "00010100000110000111010101100011010000111011011010101100001101001110101121222121112211121121222212212221221122112221221111221112121121122122111111111111111111111111", "positions_angstrom": [[4.517, 4.554, 6.041], [3.075, 4.313, 6.734], [4.161, 9.939, 6.058], [8.357, 7.079, 11.847], [8.043, 7.101, 6.123], [4.329, 0.54, 10.056], [4.951, 3.144, 5.384], [3.866, 0.668, 8.539], [1.1, 3.578, 8.401], [8.564, 9.489, 8.489], [5.426, 1.963, 6.401], [7.933, 0.467, 10.737], [9.552, 0.773, 15.164], [9.339, 2.092, 8.129], [1.422, 2.11, 6.293], [8.844, 5.83, 5.527], [1.598, 0.598, 6.874], [8.796, 7.538, 13.33], [3.799, -0.178, 11.389], [8.382, 8.339, 10.833], [9.036, 8.365, 6.185], [2.711, 6.289, 12.27], [6.899, 2.22, 6.967], [1.938, 5.122, 13.054], [2.257, 0.732, 8.352], [6.151, 5.295, 10.842], [8.757, 9.743, 10.105], [7.51, 6.721, 7.621], [4.508, 1.939, 7.755], [8.569, 0.456, 6.232], [2.237, 0.259, 11.625], [0.856, 9.874, 11.697], [5.689, 4.797, 7.148], [3.302, 8.198, 13.973], [2.621, 10.382, 5.838], [6.006, 6.187, 7.92], [9.541, 4.578, 6.242], [8.461, 1.982, 6.748], [6.879, 6.393, 11.817], [5.715, 6.066, 9.486], [10.379, 9.979, 10.442], [9.264, 9.726, 7.022], [4.734, 4.391, 13.249], [2.824, 7.876, 12.46], [1.624, 3.633, 6.848], [10.564, -0.172, 13.074], [0.386, 0.914, 14.245], [5.227, 0.574, 5.586], [6.944, 3.936, 10.541], [0.638, 4.596, 5.983], [3.098, 3.957, 13.363], [5.017, 7.252, 7.199], [1.775, 0.784, 15.069], [5.682, -0.085, 13.771], [9.304, 4.631, 7.876], [4.519, 5.859, 5.05], [5.155, 7.275, 5.572], [0.322, 10.137, 7.067], [9.321, 5.889, 11.292], [4.74, 0.152, 15.066], [6.736, 7.377, 5.189], [0.758, 4.518, 12.184], [4.384, 8.617, 5.151], [4.37, 9.854, 7.697], [1.45, 5.44, 14.582], [9.776, 3.452, 10.339], [9.727, 4.378, 11.669], [8.979, 3.137, 5.726], [6.291, 8.931, 13.66], [10.008, 3.449, 8.761], [7.04, 0.851, 13.942], [8.733, 3.614, 12.735], [3.946, 2.284, 22.259], [2.148, 5.873, 19.632], [9.19, 0.873, 21.774], [3.948, 0.912, 23.734], [2.199, 3.402, 21.957], [1.852, 7.07, 18.053], [0.448, 2.287, 22.255], [7.432, 1.756, 20.02], [5.572, 0.77, 19.665], [4.888, 0.42, 12.434], [5.695, 0.873, 21.773], [3.944, 6.172, 23.705], [3.867, 4.781, 19.788], [8.936, 9.613, 18.556], [6.079, 9.586, 18.675], [2.202, 8.659, 21.945], [5.722, 5.741, 19.664], [7.464, 3.121, 16.377], [7.447, 3.732, 23.778], [0.406, 7.323, 20.121], [3.943, 3.73, 23.78], [0.45, 7.542, 22.226], [5.695, 4.88, 23.343], [9.195, 3.399, 21.963], [4.136, 8.3, 16.609], [3.953, 8.968, 23.764], [9.2, -0.383, 23.351], [0.415, 8.578, 18.409], [5.695, 3.4, 21.968], [0.449, 3.732, 23.772], [7.45, 7.538, 22.23], [3.893, 3.332, 18.314], [0.446, 6.172, 23.697], [5.692, 6.127, 21.751], [3.942, 2.078, 20.073], [9.18, 5.861, 19.692], [5.704, 8.656, 21.948], [2.199, 6.132, 21.747], [3.952, 3.236, 16.312], [7.47, 4.672, 19.966], [7.444, 0.914, 23.735], [0.451, 8.97, 23.764], [0.449, 0.913, 23.725], [9.345, 0.723, 19.688], [3.951, 7.539, 22.227], [7.444, 6.172, 23.706], [7.518, 3.267, 18.364], [3.944, -0.423, 19.897], [9.159, 4.5, 18.164], [0.461, 2.04, 20.131], [9.191, 6.128, 21.748], [7.454, 8.969, 23.769], [0.456, 4.745, 19.88], [5.734, 4.316, 18.221], [0.529, -0.435, 19.823], [2.198, 4.88, 23.336], [2.084, 4.545, 17.93], [7.444, 2.286, 22.261], [3.885, 7.271, 20.067], [7.526, 8.216, 18.097], [9.196, 4.88, 23.338], [0.459, 8.392, 16.292], [7.54, 7.261, 20.054], [5.702, -0.382, 23.352], [2.203, 0.876, 21.772], [0.405, 3.301, 18.395], [9.199, 8.657, 21.946], [2.202, -0.382, 23.35], [5.546, 1.832, 18.006], [2.225, 0.644, 19.596], [4.227, 8.548, 18.544], [9.355, 7.076, 18.021], [5.414, 7.467, 15.061], [9.05, 2.974, 14.895], [4.845, 4.852, 11.708], [9.286, 1.97, 18.184], [7.095, 2.194, 11.754], [2.456, 9.323, 15.726], [5.626, 3.065, 13.516], [5.766, 7.063, 18.173], [2.119, 2.009, 18.11], [3.82, 8.694, 11.438], [2.296, 9.638, 18.09], [5.66, 2.144, 15.629], [0.558, 6.084, 16.485], [7.394, 8.266, 16.138], [5.037, 5.501, 14.358], [8.444, 9.312, 14.47], [10.675, 3.683, 16.302], [0.459, 2.44, 13.78], [2.063, 3.097, 15.3], [1.319, 8.375, 12.083]]}, "run_times": ["melt and quench of 2 cells with the learned potential PET-MAD, 64 runs (164 atoms): 2,354 to 4,982 s each on 4 vCPUs (AMD EPYC, Intel Xeon).", "r²SCAN relaxation in VASP, 128 runs (164 atoms): 1,077 to 14,718 s each on 16 vCPUs (AMD EPYC, Intel Xeon).", "HSE06 single point in VASP, 4 runs (164 atoms): 1,086 to 1,858 s each on 16 vCPUs (AMD EPYC)."]}